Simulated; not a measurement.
{"property": "capture of carriers at a defect's level", "host": "Hf₀.₅Zr₀.₅O₂ in hafnia's polar orthorhombic form, with Hf and Zr in alternate (001) planes", "formula": "HfZrO4", "space_group": "Pc", "defect": "La on a site of Zr next to a vacancy of O", "symbol": "La_Zr–v_O", "level": "(+2/+1)", "lies_on": "site 1 of O's 4 kinds (1 Hf and 2 Zr at a mean 2.11 Å in the crystal)", "series": ["Capture at the levels of La_Zr–v_O in Hf₀.₅Zr₀.₅O₂ in hafnia's polar orthorhombic form, with Hf and Zr in alternate (001) planes", "Capture at the (+2/+1) level of La_Zr in Hf₀.₅Zr₀.₅O₂ in hafnia's polar orthorhombic form, with Hf and Zr in alternate (001) planes, alone and with a neighbouring defect", "Capture at the (+2/+1) level of v_O in Hf₀.₅Zr₀.₅O₂ in hafnia's polar orthorhombic form, with Hf and Zr in alternate (001) planes, alone and with a neighbouring defect"], "method": "Every value is calculated by DFT, and not measured, in our plane-wave PAW DFT code. Each is under its method's name: the screened hybrid HSE06; DD-r²SCAN, which is r²SCAN with a share of 1/ε∞ = 0.205 of unscreened exact exchange; the middle-range hybrid HISS; or plain r²SCAN, whose gap is too narrow. The cell has 144 sites, on r²SCAN's lattice, with one mean-value k-point and smooth cutoffs centred on 510 eV (HSE06 and HISS) and 540 eV (DD-r²SCAN and r²SCAN). Each charge's start came from a search of many sites, shapes and spins in r²SCAN and HSE06, on an earlier build. HSE06 relaxed those starts. To find two states that a downhill path joins, one charge's structure is then given the other charge and relaxed. Each method relaxed both states at those spins, and followed each along the line through the minima, with closed shells kept unpolarised. Lower electronic states were searched for at both minima's structures, and not at the other points. The points take a looser SCF tolerance than the default, which moved a test's energy by under 0.2 meV. Where the carrier leaves its orbital on the defect, the difference of the two curves is extended as a straight line. Levels have Kumagai and Oba's correction (Phys. Rev. B 89, 195205), and count from that method's own band edges. The ions beyond the cell are added, as a second vibration that a point charge displaces, to the relaxation energies, Huang–Rhys factors, light, barriers and cross-sections. Cross-sections follow Alkauskas, Yan and Van de Walle (Phys. Rev. B 90, 075202), on each method's anharmonic curves. All take HSE06's electron–phonon coupling with the bands within 26 meV of the edge, uncorrected for the cell's charge, and a point charge's Sommerfeld factor at HSE06's harmonic mean mass. That analysis is by our own code. There is no spin–orbit coupling, dispersion term, vibrational entropy or narrowing of the gap by vibrations.", "lab_check": {"result": "This kind missed most of the marks that were set before it was compared with measurements. Only its levels passed. The figures are HSE06's, mostly for Si, Ge and GaN, and no gate oxide or silicon nitride was checked.", "levels": "Passed in HSE06 and DD-r²SCAN, and missed in the other two. 55 of 57 were found, and missed by 0.13 eV on average (10% of the gap), and by up to 0.67. DD-r²SCAN's missed by 0.13, HISS's by 0.18 and r²SCAN's by 0.28. Differences within a host missed by 0.14 eV, which is 90% of their mean size, though those over 0.2 eV had the right sign in 93% of pairs. The only three in oxides (Ga₂O₃ and ZnO) were all about 0.4 eV too shallow (34 to 71% of their depth). HSE06's gaps of GaN and AlN are 8% too narrow, and the other hybrids' 5 to 16% too wide. Oxides' gaps may be further off.", "relaxation_energies": "Missed. 20 were too large by 0.17 eV on average (53% of the measured mean), as an offset and not a factor, and the other hybrids' were larger still. In GaN about 0.07 eV of that comes from how the measured ones are defined. Changes within a host were good to 28%, and those over 0.1 eV had the right sign in 96% of pairs. Ten phonon energies were 37% too low, largely as they leave out the ions beyond the cell.", "light": "Missed. All 16 energies were too low, by 0.45 eV on average (17%; DD-r²SCAN's missed by 12% and HISS's by 11%) and by up to 1.3 in ZnO, though changes over 0.2 eV within a host all had the right sign. Ten widths in GaN were within 11% on average, but their order was unreliable.", "cross_sections": "Missed badly. 30 of 44 got a value. The 16 that release under three times their relaxation energy were off by a median factor of 10, and by up to 10⁵. The other 14 were off by a median factor of about 6,000, and by up to 10¹⁰ or more, nearly all too low, as were all 7 at attractive centres.", "barriers": "Missed. The cross-sections' own had a value for only 11, which missed by 0.02 eV on average, or as much as their size. Of the 16 classical barriers on the curves, 8 were under 0.1 eV, and the rest were 0.12 to 2.3 eV. So a high barrier or a small cross-section here doesn't show that the real capture is slow."}, "known_error": "A random sample, of 69 levels of 25 defects, was repeated in HSE06 in a cell about twice as large, at one k-point. In gaps over 2 eV the levels moved by 0.3% of the gap on average, the relaxation energies by 1.5% of their mean and the barriers by 5% of theirs. In narrower gaps those were 1.3%, 7% and 27%, the last mostly in a few cases. Cross-sections typically moved under twofold, but at worst by over 10⁵ (in Ge). By the later, fuller set of those repeats, about one in nine distances between the minima, and one in seven Huang–Rhys factors, moved by 10% or more. Searching 26 crossings in all coordinates changed their barriers by about 20% of their mean, and lowered 5 by over 0.1 eV. In a small cell, VASP's HSE06 repeated 172 sums of the two relaxation energies to 0.3% of their mean in the wider gaps, and to 0.5% in the narrower. In one more it ended in another electronic state, and was 55% higher. A barrier that rests on an extended curve is rough. Searching 61 defects again, with three times the random moves, found a lower state at 7 of their 183 stable charges (4%).", "definitions": "Q is the mass-weighted distance along the straight line from the higher charge's minimum (x = 0) to the lower's (x = 1). A charge's relaxation energy is its energy at the other's structure above its own minimum. Its phonon energy is from the cell's curvature along Q about that minimum, and its Huang–Rhys factor counts the phonons in its relaxation. A barrier on the curves is the least classical energy at which the two states meet, with the carrier at its band's edge. Tunnelling or a crossing off the line can make a real activation energy far lower, and a repulsive centre's field adds to it. Marcus's is (released − λ)²/4λ, for the mean relaxation energy λ, where the two are within twofold. A capture is inverted if it releases more than the final charge's relaxation energy. Light's energies are vertical ones, between the level and that band's edge. They're given where they lie in the gap and both charges keep the carrier on the defect, and don't show that it glows. A width is at half height, for a Gaussian. It takes one vibration along the line for all those in the cell, and so is narrower than they would give wherever soft and stiff ones both take part. A cross-section is for direct capture by many phonons alone, into one final structure, and is the coefficient over √(3kT/m), with the density-of-states mass. It leaves out capture through excited or hydrogen-like states, other vibrations, Auger capture and light, so a real one can be far larger. The carrier is taken to be in its band, though many oxides trap holes by themselves. A host's atom between the sites, with an empty site beside it, has sometimes just swung aside by about 1 Å, with its bonds whole. A small v is a vacancy.", "notes_with_values_in_HSE06_unless_they_name_another_method": ["In this host HSE06 traps a hole with no defect, about 0.35 eV from its band's edge. So a defect binds one only by as much as its level is deeper than that.", "Some of these results are doubtful; see the notes after them."], "band_gap_eV": {"HSE06": 5.62, "DD-r²SCAN": 6.33, "HISS": 6.49, "r²SCAN": 4.47}, "level_above_valence_band_eV": {"HSE06": 0.45, "DD-r²SCAN": 0.79, "HISS": 0.86, "r²SCAN": -0.13}, "distance_between_the_minima_u½Å": {"HSE06": 3.12, "DD-r²SCAN": 3.13, "HISS": 3.3, "r²SCAN": 2.65}, "longest_move_of_an_atom_Å": {"HSE06": 0.27, "DD-r²SCAN": 0.22, "HISS": 0.18, "r²SCAN": 0.23}, "part_of_each_relaxation_energy_from_ions_beyond_the_cell_eV": 0.29, "states": [{"charge": 2, "net_spin_μB": 1, "structure_in_HSE06": "One La lies on a 7-fold site of Zr, with 7 O at 2.28 to 2.70 Å. A 3-fold site of O is empty, 1.87 Å from the La.", "relaxation_is_a_rough_one_from_an_extended_curve_in": "HSE06, DD-r²SCAN, HISS and r²SCAN", "relaxation_energy_eV": {"HSE06": 1.05, "DD-r²SCAN": 1.14, "HISS": 1.34, "r²SCAN": 0.89}, "phonon_energy_meV": {"HSE06": 28, "DD-r²SCAN": 29, "HISS": 29, "r²SCAN": 24}, "Huang_Rhys_factor": {"HSE06": 30.0, "DD-r²SCAN": 33.0, "HISS": 40.0, "r²SCAN": 29.0}}, {"charge": 1, "net_spin_μB": 0, "structure_in_HSE06": "One La lies on a 7-fold site of Zr, with 7 O at 2.28 to 2.76 Å. A 3-fold site of O is empty, 1.86 Å from the La.", "relaxation_energy_eV": {"HSE06": 1.48, "DD-r²SCAN": 1.44, "HISS": 1.48, "r²SCAN": 1.05}, "phonon_energy_meV": {"HSE06": 31, "DD-r²SCAN": 31, "HISS": 31, "r²SCAN": 30}, "Huang_Rhys_factor": {"HSE06": 41.0, "DD-r²SCAN": 41.0, "HISS": 43.0, "r²SCAN": 29.0}}], "electron_capture": {"reaction": "La_Zr–v_O(+2) + e⁻ → La_Zr–v_O(+1)", "centre": "attractive", "energy_released_eV": {"HSE06": 5.17, "DD-r²SCAN": 5.55, "HISS": 5.64, "r²SCAN": 4.6}, "barrier_rests_on_an_extended_curve_in": "r²SCAN", "barrier_on_the_curves_eV": {"HISS": "over 2.5"}, "Marcus's_barrier_eV": {"HSE06": "over 2.5", "DD-r²SCAN": "over 2.5", "HISS": "over 2.5", "r²SCAN": "over 2.5"}, "emitted_light_eV": {"HSE06": 3.69, "DD-r²SCAN": 4.11, "HISS": 4.15, "r²SCAN": 3.55}, "its_width_at_0_K_eV": {"HSE06": 0.62, "DD-r²SCAN": 0.59, "HISS": 0.58, "r²SCAN": 0.55}, "doubts_on_the_cross_section": "In HSE06 the capture releases over three times its relaxation energy, where one vibration gives far too little, and other routes usually take over. An attractive centre often captures much faster through its hydrogen-like states.", "direct_multiphonon_cross_section_at_300_K_cm²": {"HSE06": "under 1e-24", "DD-r²SCAN": "under 1e-24", "HISS": "under 1e-24", "r²SCAN": "under 1e-24"}, "in_HSE06": {"coupling_eV_per_u½Å": 0.0059, "coupling_taken_at": "La_Zr–v_O(+2)", "Sommerfeld_factor_at_300_K": 18.0}}, "hole_capture": {"reaction": "La_Zr–v_O(+1) + h⁺ → La_Zr–v_O(+2)", "centre": "repulsive", "energy_released_eV": {"HSE06": 0.45, "DD-r²SCAN": 0.79, "HISS": 0.86, "r²SCAN": -0.13}, "barrier_rests_on_an_extended_curve_in": "DD-r²SCAN, HISS and r²SCAN", "barrier_on_the_curves_eV": {"DD-r²SCAN": 0.03, "HISS": 0.05}, "Marcus's_barrier_eV": {"HSE06": 0.13, "DD-r²SCAN": 0.05, "HISS": 0.05, "r²SCAN": 0.31}, "absorbed_light_that_frees_the_carrier_eV": {"HSE06": 1.92, "DD-r²SCAN": 2.23, "HISS": 2.34, "r²SCAN": 0.92}, "direct_multiphonon_cross_section_at_300_K_cm²": {"HSE06": 1.5e-17, "DD-r²SCAN": 2.3e-16, "HISS": 1.3e-16, "r²SCAN": 2.9e-21}, "its_range_among_the_hybrids_in_decades": 1.2, "in_HSE06": {"coupling_eV_per_u½Å": 0.039, "coupling_taken_at": "La_Zr–v_O(+2)", "Sommerfeld_factor_at_300_K": 0.016, "coefficient_at_300_K_cm³_per_s": 1.1e-10, "cross_section_cm²": {"150 K": 1.1e-18, "450 K": 5.6e-17}, "its_activation_energy_near_300_K_eV": 0.09}}, "agreement_between_methods": {"the_level_lies": {"in the gap's lower half": "HSE06, DD-r²SCAN and HISS", "outside the gap": "r²SCAN"}, "the_lower_barrier_on_the_curves_is": {"the hole's": "HSE06, DD-r²SCAN, HISS and r²SCAN"}, "the_electron's_capture_is": {"inverted": "HSE06, DD-r²SCAN, HISS and r²SCAN"}, "the_hole's_capture_is": {"not inverted": "HSE06, DD-r²SCAN, HISS and r²SCAN"}, "range_of_λ_among_the_hybrids_as_percent_of_its_mean": 11}, "atoms_in_HSE06": {"orbital_that_takes_the_carrier": "By Löwdin's projections at x = 0.5 and one k-point, which can make like atoms differ, it has 39% on O11 (mostly p) and 36% on O7 (mostly p), and 10% on the half of the atoms that is furthest from the defect.", "bonds_and_near_distances_that_change_most_Å_from_+2_to_+1": ["O7–O11 2.28 → 2.67", "O11–Hf4 2.317 → 2.128", "O7–La1 2.453 → 2.355", "Hf2–O7 2.093 → 1.998", "Hf3–O12 2.178 → 2.261", "Zr2–O10 2.267 → 2.348", "Zr1–O13 2.819 → 2.887"], "shortest_distances_between_a_vacancy's_neighbours_Å": ["Zr–La 3.76 → 3.76 (3.76 in the perfect crystal)", "Hf–Zr 3.84 → 3.83 (3.42 in the perfect crystal)", "Hf–La 3.83 → 3.84 (3.72 in the perfect crystal)"], "columns": "atom | place at x = 0, in Å from the defect's middle | move to x = 1, in Å | moments at x = 0 and 1, in μB | Bader charges likewise", "nearest_atoms": ["La1 | -0.36 0.79 0.36 | 0.01 -0.02 0.03 | 0.01 0.00 | 2.19 2.17", "O1 | 1.07 -2.75 -0.88 | 0.01 -0.01 -0.01 | 0.00 0.00 | -1.40 -1.41", "O2 | 0.99 2.04 1.72 | 0.01 0.00 0.00 | 0.00 0.00 | -1.37 -1.37", "O3 | -2.29 -0.20 -0.47 | -0.04 0.02 0.05 | 0.00 0.00 | -1.35 -1.36", "Hf1 | -0.22 -1.89 -2.37 | 0.01 -0.01 -0.01 | 0.00 0.00 | 2.73 2.72", "O4 | 1.19 2.03 -0.99 | 0.01 0.00 0.00 | 0.00 0.00 | -1.38 -1.38", "Zr1 | 2.35 -1.83 0.48 | 0.00 -0.01 -0.01 | 0.00 0.00 | 2.71 2.70", "O5 | -1.62 2.35 -0.96 | 0.01 0.00 0.00 | 0.00 0.00 | -1.38 -1.39", "O6 | -1.72 2.28 1.70 | -0.03 0.00 -0.01 | 0.00 0.00 | -1.37 -1.37", "O7 | -1.34 -0.31 2.33 | 0.21 0.14 0.08 | 0.45 0.00 | -1.09 -1.36", "O8 | 1.30 -0.64 1.94 | 0.11 -0.02 0.02 | 0.02 0.00 | -1.41 -1.41", "O9 | 2.79 -0.09 -0.41 | 0.01 -0.01 0.00 | 0.00 0.00 | -1.38 -1.38", "O10 | -1.49 -2.76 -0.94 | 0.01 0.01 0.00 | 0.00 0.00 | -1.39 -1.39", "Hf2 | -0.14 -1.90 2.96 | -0.01 0.08 0.01 | 0.01 0.00 | 2.77 2.77", "Hf3 | -2.82 1.04 2.98 | 0.01 -0.13 -0.04 | -0.01 0.00 | 2.77 2.78", "Zr2 | -3.13 -1.81 0.31 | -0.05 0.03 0.06 | 0.00 0.00 | 2.73 2.73", "O11 | -3.58 -0.71 2.16 | -0.14 -0.05 0.01 | 0.44 0.00 | -1.10 -1.38", "O12 | -1.53 2.30 4.21 | -0.01 -0.01 0.00 | 0.00 0.00 | -1.38 -1.38", "O13 | 4.05 -0.22 2.05 | 0.05 0.03 0.02 | 0.00 0.00 | -1.40 -1.40", "O14 | -6.25 -0.11 2.19 | -0.09 0.01 -0.01 | 0.03 0.00 | -1.37 -1.38", "Hf4 | -5.45 -1.83 2.93 | 0.02 0.04 -0.03 | 0.01 0.00 | 2.78 2.78"]}, "curves_in_HSE06": {"columns": "x | Q in u½Å | the cell's energy in eV above its own minimum, of La_Zr–v_O(+2) | of La_Zr–v_O(+1). Brackets mark a point that the curve leaves out, as one charge's electrons are changing their state there or before it, and a dash one that wasn't obtained.", "points": ["-1.47 | -4.58 | 2.633 | (7.864)", "-1.12 | -3.49 | 1.428 | 5.797", "-0.77 | -2.39 | 0.624 | 3.916", "-0.40 | -1.25 | 0.161 | 2.400", "0.00 | 0.00 | 0.000 | 1.189", "0.25 | 0.78 | 0.055 | 0.659", "0.50 | 1.56 | 0.209 | 0.289", "0.75 | 2.34 | 0.437 | 0.072", "1.00 | 3.12 | (0.627) | 0.000", "1.35 | 4.21 | (0.744) | 0.137", "1.73 | 5.40 | (1.175) | 0.600", "2.11 | 6.59 | (1.948) | 1.406", "2.51 | 7.83 | (3.119) | 2.613"]}, "host_crystal": {"primitive_cell_Å": ["0.0000 5.0511 0.0000", "-0.0077 0.0000 5.0781", "5.2654 0.0000 -0.0080"], "supercell_matrix": [[-2, 1, -1], [1, -2, -1], [-1, -2, 1]], "nearest_image_Å": 12.5, "means_over_directions_in_r²SCAN": {"optical_permittivity": 4.88, "static_permittivity": 23.6, "mean_longitudinal_optical_phonon_meV": 83}, "masses_of_one_band_and_valley_in_HSE06": {"electron": {"density_of_states": 1.8, "harmonic_mean": 1.8}, "hole": {"density_of_states": 2.5, "harmonic_mean": 1.7}}}, "notes_on_the_results": {"notes_with_values_in_HSE06_unless_they_name_another_method": ["In r²SCAN the level lies outside the gap, so one of the two charges would give up its carrier to a band.", "With no defect, this host traps two holes in HSE06 as an O–O bond, and this level is little deeper than that, if at all. "]}, "run_times": ["HSE06 relaxation and search for lower electronic states in our DFT code, 3 runs (143 atoms): 28 to 41 s each on one H100.", "HSE06 in our DFT code: both charges' relaxations, the points of both curves, and the searches for lower electronic states (143 atoms): 295 s on one H100.", "HSE06 relaxation of the perfect supercell, and band edges in the primitive cell, in our DFT code (144 atoms): 24 s on one H200.", "HSE06 electron–phonon couplings with the band edges in our DFT code (143 atoms): 115 s on one H100.", "DD-r²SCAN in our DFT code: both charges' relaxations, the points of both curves, and the searches for lower electronic states (143 atoms): 345 s on one H100.", "DD-r²SCAN relaxation of the perfect supercell, and band edges in the primitive cell, in our DFT code (144 atoms): 24 s on one H200.", "HISS in our DFT code: both charges' relaxations, the points of both curves, and the searches for lower electronic states (143 atoms): 319 s on one H100.", "HISS relaxation of the perfect supercell, and band edges in the primitive cell, in our DFT code (144 atoms): 34 s on one H200.", "r²SCAN in our DFT code: both charges' relaxations, the points of both curves, and the searches for lower electronic states (143 atoms): 1,132 s on 32 vCPUs (AMD EPYC 9755).", "r²SCAN relaxation of the perfect supercell, and band edges in the primitive cell, in our DFT code (144 atoms): 17 s on 32 vCPUs (AMD EPYC)."]}